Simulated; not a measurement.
{"formula": "V2WMo", "space_group": "P4/mmm", "property": "electric field gradients and quadrupole couplings", "method": {"name": "r²SCAN", "program": "dft", "known_error": "In our tests on 74 crystals, 83 quadrupole couplings of various elements lay typically 10% from the measured ones, and within 25% four times in five, though small ones can be far off."}, "notes": ["The gradients are for atoms at rest. Vzz is the tensor's principal value of largest size. A coupling is the size of eQVzz/h, for the isotope's tabulated quadrupole moment Q (Stone, IAEA, INDC(NDS)-0833, 2021).", "Spin–orbit coupling is left out, which can move the gradients at and beside W. In our tests it moved some heavy elements' by next to nothing, and Bi's in Bi₂Se₃ by over half.", "We haven't compared a gradient at W with measurement, so the known error doesn't cover it."], "caution": "Some of these results are doubtful; see the notes after them.", "values": {"sites": {"V": {"Vzz_1e21_V_per_m2": 0.05, "asymmetry": 0.0, "Vzz_axis": "along c", "isotope": "51V", "quadrupole_coupling_size_MHz": 0.065, "highest_NQR_line_MHz": 0.014}, "W": {"Vzz_1e21_V_per_m2": 1.71, "asymmetry": 0.0}, "Mo": {"Vzz_1e21_V_per_m2": -1.1, "asymmetry": 0.0, "isotope": "95Mo", "quadrupole_coupling_size_MHz": 0.586, "highest_NQR_line_MHz": 0.176}}}, "structure": {"cell": {"a": 3.059, "c": 6.13}, "sites": [["V", "2g", 0, 0, 0.2514], ["W", "1c", 0.5, 0.5, 0], ["Mo", "1d", 0.5, 0.5, 0.5]], "relaxed_in": "r²SCAN", "starting_structure": "a calculated one from the Alexandria database"}, "ground_state": {"method": "r²SCAN", "program": "dft", "energy_above_hull_meV_per_atom": 5, "magnetic_order": "none"}, "notes_on_the_results": {"notes": ["At V, a coarser mesh of k-points changes the gradient by 36%.", "By Löwdin's projections, V's d orbitals hold 3.95 electrons, and dxy + dx²−y² − (dxz + dyz)/2 − dz² is 0.00, with z along the axis of Vzz. These counts move charge from anions to cations, so they compare only between sites with like neighbours, and to about 0.03 electron. A positive imbalance makes Vzz more positive, but uneven p orbitals, which aren't counted, often outweigh it.", "At W and Mo, a coarser mesh of k-points may change the gradient by up to a quarter, or by 0.04 × 10²¹ V/m² where it is small."]}, "run_times": {"this_property": ["r²SCAN single point with electric field gradients (4 atoms, 16,848 k-points): 18 s on 16 vCPUs (AMD EPYC).", "r²SCAN single point with electric field gradients (4 atoms, 6,498 k-points): 23 s on 4 vCPUs (AMD EPYC).", "r²SCAN single point (4 atoms, 3,584 k-points): 18 s on 4 vCPUs (AMD EPYC).", "Together these used 7.5 vCPU-minutes."]}}